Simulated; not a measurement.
{"step": "(MeCp)* → cyclo[C(CH2)CHCHCHCH]* + H*", "abbreviations": {"MeCp": "methylcyclopentadienyl, C6H7"}, "face": "Rh(111)", "about": "Part of a network of reactions for the thermal atomic layer deposition of Rh on itself. The slab was cut from the crystal at rev-vdW-DF2's lattice (a = 3.811 Å), and is 6.6 Å thick, with its lowest 50% of atoms held. In rev-vdW-DF2's tests of this slab with Cl, CO and an adatom, a finer k-mesh than the energies' moved an energy of adsorption by up to 0.01 eV (0.6%), a wider cell (where the site was the same) by 0.04 eV (2.1%), and more held layers by 0.06 eV (3.0%), where the percentages are of those energies' mean size. The clean slab has no moment in rev-vdW-DF2, but r²SCAN+rVV10 has a magnetic state that is 3 meV an atom lower, which isn't used.", "method": "Plane-wave PAW DFT in our DFT code. rev-vdW-DF2 made the structures and vibrations, from starts that learned potentials proposed, and r²SCAN+rVV10, optB88-vdW and RPBE are single points on those structures. optB88-vdW is close kin to rev-vdW-DF2, so their agreement shows little, and RPBE has no dispersion, so it binds large fragments too weakly. A star marks what is adsorbed. Each fragment is alone in its cell on a clean face, where a film that grows is crowded and rough. Energies are electronic, with no zero-point energy unless they say so. The slab is Rh64, with its lowest 32 atoms held, in a cell of 1.01 nm² by 25 Å, with a dipole correction. Its k-mesh is 2×2 shifted for structures and 3×3 shifted for energies, which are extrapolated from a Gaussian smearing of 0.2 eV. Each energy had a search for lower electronic states. rev-vdW-DF2's also tested for a magnet, and the other methods have spin only where it found one. Wavenumbers are with the slab held still, so by the reduced mass the stretch of a bond to one of its atoms is too low, by up to about half where that atom is much the lighter. Reactants and products are each at their lowest found, and apart, from runs that aren't among those timed here. Atoms count as bonded within 1.22 times the sum of their covalent radii plus 0.1 Å, and hollows of different stacking aren't told apart.", "search": "The learned potential PET-MAD began 18 scans and 40 guesses with the bonds half made, and refined the lowest, which it also tried at 24 other places. Another learned potential climbed from 32 copies of the lowest tops. DFT tried 3 of the lowest paths, and a lower one may exist. Moves between sites and conformers are taken to be faster than the step. One calculator jumped between all these structures, which is the likely cause of any warning on its trajectory's energy.", "known_errors": ["Against 15 barriers of small molecules on Ru, Rh, Ir and NiAl, derived from measurements (three are those of functionals that match molecular beams, one of them RPBE), the mean absolute error was 0.41 eV (46% of the mean size) in rev-vdW-DF2, 0.50 (55%) in r²SCAN+rVV10, 0.35 (39%) in optB88-vdW and 0.16 (18%) in RPBE. On average rev-vdW-DF2 put the 7 from the gas 0.56 eV (77%) too low, the 5 splittings on the surface 0.29 eV (31%) too low and the 3 recombinations 0.28 eV (22%) too high. In rev-vdW-DF2, 29 differences between them of over 0.2 eV (0.87 on average) were 58% off, and 86% had the right sign. So rev-vdW-DF2 missed our pass mark (0.2 eV and 25%, with differences under 50% off and 85% right in sign). RPBE met it. Trends between faces are barely tested. No measured case had a halogen, a precursor or a large ligand, or was on Mo or a silicide.", "A random 162 steps were searched again on PET-MAD alone, about three times as hard and from another seed. In rev-vdW-DF2 its top was over 0.1 eV lower (about 14% of a typical barrier) in 24, and that much higher in 11. Only 10 of the lower ones were converged saddles that lead to the products, and those were at most 0.5 eV lower.", "As a test of the program alone, VASP made r²SCAN+rVV10 single points on the same structures for 1099 steps of smaller fragments without spin. Its barriers differed from our DFT code's by a mean 0.004 eV (0.6% of their mean size), and by at most 0.03."], "outcome": "The top is a saddle that was converged on DFT's forces, with a negative curvature along its mode. DFT relaxations from its two sides gave the structures before and after it. Those could stop at 0.05 eV/Å, so either may be a shelf and no true minimum.", "top_above_the_reactants_eV": {"rev-vdW-DF2": 0.38, "r²SCAN+rVV10": 0.34, "optB88-vdW": 0.47, "RPBE": 0.56, "range": "0.22 eV, 50% of their mean size (0.13 eV without RPBE)"}, "reaction_energy_eV": {"rev-vdW-DF2": -0.42, "r²SCAN+rVV10": -0.51, "optB88-vdW": -0.34, "RPBE": -0.21, "range": "0.30 eV, 81% of their mean size (0.17 eV without RPBE)", "signs": "agree"}, "rates": {"about": "By transition-state theory, at kT/h over the highest in free energy of the top and the two sides, with no tunnelling, diffusion or count of equivalent paths. Where two fragments meet, a constant is per site, and is to be multiplied by both coverages. The adsorbate's atoms vibrate harmonically on a rigid slab, with imaginary modes and those under 50 cm⁻¹ raised to that, which understates the entropy of what is loosely bound.", "°C": [200, 300, 400], "forward": {"rev-vdW-DF2_zero_point_change_to_the_top_eV": -0.14, "rev-vdW-DF2_prefactor_over_the_top_at_300_°C_per_s": "8.1e+12", "log10_rate_constant_per_s": {"rev-vdW-DF2": [10.3, 10.8, 11.2], "r²SCAN+rVV10": [10.7, 11.2, 11.5], "optB88-vdW": [9.3, 10.0, 10.5], "RPBE": [8.4, 9.3, 9.8], "range": [2.3, 1.9, 1.7], "range_without_RPBE": [1.4, 1.2, 1.0]}}, "backward": {"rev-vdW-DF2_zero_point_change_to_the_top_eV": -0.01, "rev-vdW-DF2_prefactor_over_the_top_at_300_°C_per_s": "3.1e+13", "log10_rate_constant_per_s": {"rev-vdW-DF2": [5.1, 6.6, 7.7], "r²SCAN+rVV10": [4.5, 6.1, 7.3], "optB88-vdW": [4.9, 6.4, 7.5], "RPBE": [5.4, 6.9, 7.9], "range": [0.9, 0.8, 0.6], "range_without_RPBE": [0.6, 0.5, 0.4]}}}, "in_rev-vdW-DF2": {"apart": {"(MeCp)*": "C to 1 Rh (×5)", "cyclo[C(CH2)CHCHCHCH]*": "C to 1 Rh (×5)", "H*": "H to 3 Rh"}, "along_the_path": {"before": {"eV_against_the_top_on_the_structures_mesh": -0.38, "parting_C1–H4_Å": 1.11, "bonded": "C to 1 Rh (×5)"}, "top": {"eV_against_the_top_on_the_structures_mesh": 0.0, "parting_C1–H4_Å": 1.42, "bonded": "C to 1 Rh (×5); H to 1 Rh"}, "after": {"eV_against_the_top_on_the_structures_mesh": -0.73, "parting_C1–H4_Å": 2.47, "bonded": "C to 1 Rh (×5); H to 3 Rh"}}, "at_the_top": {"bonds_to_the_slab_Å": {"C1–Rh(s)": [2.27], "H4–Rh(s)": [1.64], "C6–Rh(s)": [2.11], "C8–Rh(s)": [2.22], "C10–Rh(s)": [2.22], "C12–Rh(s)": [2.11]}, "own_bonds_Å": {"C1–C5": 1.47, "C5–C6": 1.46, "C6–C8": 1.48, "C8–C10": 1.44, "C5–C12": 1.46, "C10–C12": 1.48}, "bader_charge_e": -0.1, "bader_charges_e": {"C1": -0.08, "C5": -0.05, "C6": -0.09, "C8": -0.09, "C10": -0.09, "C12": -0.09}, "work_function_eV": {"clean": 5.43, "with_it": 4.25}, "d_band_centre_of_the_bonded_atoms_when_clean_eV": -1.77, "largest_move_of_a_slab_atom_Å": 0.2, "wavenumbers_cm-1": "744i 82 108 112 130 309 315 336 388 518 585 596 676 750 762 766 812 852 873 875 953 960 1030 1078 1127 1154 1212 1271 1308 1317 1371 1412 1862 2966 3039 3053 3055 3085 3097", "structure_Å": "C1 0.00 0.00 2.41; H2 -0.93 -0.33 2.88; H3 0.88 -0.30 2.99; H4 0.17 -1.13 1.58; C5 0.01 1.44 2.11; C6 -1.18 2.29 2.11; H7 -2.11 1.97 2.58; C8 -0.72 3.69 2.19; H9 -1.34 4.48 2.62; C10 0.72 3.69 2.20; H11 1.33 4.49 2.62; C12 1.19 2.30 2.11; H13 2.12 1.98 2.58; Rh(s) 0.00 -0.32 0.17; Rh(s) -1.41 2.04 0.03; Rh(s) 0.00 4.34 0.20; Rh(s) 1.40 2.03 0.03"}}, "run_times": ["a search for a fragment's poses with the learned potential PET-MAD (77 atoms): 605 s on 16 vCPUs (AMD EPYC).", "a search for a step's saddles with the learned potential PET-MAD (77 atoms): 366 s on 16 vCPUs (AMD EPYC).", "rev-vdW-DF2 search for a saddle and its ends in our DFT code, with the learned potential PET-MAD choosing the steps (77 atoms): 930 s on 16 vCPUs (AMD EPYC).", "rev-vdW-DF2 relaxation of a slab in our DFT code (64 atoms): 27 s on 16 vCPUs (AMD EPYC).", "rev-vdW-DF2 single point on a slab in our DFT code, with a search for lower electronic states, 3 runs (64 to 77 atoms): 18 to 295 s each on 16 vCPUs (AMD EPYC).", "r²SCAN+rVV10 single point on a slab in our DFT code, with a search for lower electronic states, 2 runs (64 to 77 atoms): 101 to 230 s each on 16 vCPUs (AMD EPYC).", "optB88-vdW single point on a slab in our DFT code, with a search for lower electronic states, 2 runs (64 to 77 atoms): 40 to 57 s each on 16 vCPUs (AMD EPYC).", "RPBE single point on a slab in our DFT code, with a search for lower electronic states, 2 runs (64 to 77 atoms): 29 to 42 s each on 16 vCPUs (AMD EPYC).", "searches for saddles and their ends with a learned potential, and not DFT (77 atoms): 16 s on one shared H100.", "rev-vdW-DF2 force constants of an adsorbate by finite differences in our DFT code, 3 runs (77 atoms): 399 to 711 s each on 16 vCPUs (AMD EPYC)."]}